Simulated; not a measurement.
{"formula": "La2NiAu3Ge4", "space_group": "P-4m2", "property": "Mössbauer parameters", "of": {"nucleus": "197Au"}, "method": {"name": "r²SCAN", "program": "dft", "known_error": "Those of linear gold(I) were 11 to 38% too small, and those of square-planar gold(III) up to 1.9 mm/s off, most of all where the measured one is near zero."}, "notes": ["Spin–orbit coupling is left out, which can move the gradients at and beside Au. In our tests it moved some heavy elements' by next to nothing, and Bi's in Bi₂Se₃ by over half.", "The line was fitted to shifts from −1.47 to +2.45 mm/s, so one outside that range may be further off."], "structure": {"cell": {"a": 4.38, "c": 10.525}, "sites": [["La", "2g", 0, 0.5, 0.2385], ["Ni", "1a", 0, 0, 0], ["Au", "1b", 0.5, 0.5, 0], ["Au", "2g", 0, 0.5, 0.6375], ["Ge", "1c", 0.5, 0.5, 0.5], ["Ge", "1d", 0, 0, 0.5], ["Ge", "2g", 0, 0.5, 0.8789]], "relaxed_in": "r²SCAN", "starting_structure": "a calculated one from the Alexandria database"}, "values": {"sites": {"Au1": {"isomer_shift_mm_per_s": null, "quadrupole_splitting_mm_per_s": -0.76, "Vzz_1e21_V_per_m2": -7.14, "asymmetry": 0, "Vzz_axis": "along c"}, "Au2": {"isomer_shift_mm_per_s": null, "quadrupole_splitting_mm_per_s": -0.6, "Vzz_1e21_V_per_m2": -5.62, "asymmetry": 0.05, "Vzz_axis": "along c (towards a neighbouring Ge)"}}}, "ground_state": {"method": "r²SCAN", "program": "dft", "energy_above_hull_meV_per_atom": 63, "magnetic_order": "none"}, "notes_on_the_results": {"notes": ["The parameters are for atoms at rest. Velocities are for the γ ray of 77.3 keV. The splitting has the sign of eQVzz, for the ground level's tabulated quadrupole moment Q of +547 mb (Stone, IAEA, INDC(NDS)-0833, 2021). A site's number counts its element's sites in the structure's order.", "At Au1 the isomer shift comes out as +2.89 mm/s.", "At Au2 the isomer shift comes out as +3.70 mm/s.", "By Löwdin's projections in the DFT code, Au1's d orbitals hold 9.53 electrons, and dxy + dx²−y² − (dxz + dyz)/2 − dz² is +0.02, with z along the axis of Vzz; Au2's d orbitals hold 9.52 electrons, and dxy + dx²−y² − (dxz + dyz)/2 − dz² is +0.01, with z along the axis of Vzz. These counts move charge from anions to cations, so they compare only between sites with like neighbours, and to about 0.03 electron. A positive imbalance makes Vzz more positive, but uneven p orbitals, which aren't counted, often outweigh it.", "The isomer shift is against a source in Pt, from the density at the nucleus by a straight line that is fitted to the measured shifts of 12 sites. It misses those by nearly a fifth of their range, so the shift isn't given as a value."]}, "run_times": {"this_property": ["r²SCAN single point with electric field gradients (10 atoms, 1,960 k-points): 2.4 min on 4 vCPUs (Intel Xeon).", "r²SCAN single point with electric field gradients on a coarser k-mesh as a check (10 atoms, 968 k-points): 90 s on 4 vCPUs (Intel Xeon).", "r²SCAN single point (10 atoms, 432 k-points): 46 s on 4 vCPUs (AMD EPYC).", "Together these used 19 vCPU-minutes."]}}